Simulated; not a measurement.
{"formula": "K2CdSn", "space_group": "Cmcm", "property": "Pockels effect", "method": {"name": "the symmetry of the structure as r²SCAN relaxed it, within 0.03 Å", "program": "dft", "known_error": "It is exact for that structure, but the relaxation can lose a weak distortion, and can't find one that the starting structure's symmetry forbids."}, "notes": ["The values leave out spin–orbit coupling.", "The remaining notes are on the crystal's structure and ground state.", "The crystal's relaxation began in space group Ama2 with 8 atoms in the primitive cell, and ended within 0.03 Å of the higher symmetry of space group Cmcm."], "caution": "The crystal's structure or ground state is in some doubt; see the notes after the results.", "structure": {"cell": {"a": 10.928, "b": 8.58, "c": 6.457}, "sites": [["K", "8g", 0.172, 0.3567, 0.25], ["Cd", "4a", 0, 0, 0], ["Sn", "4c", 0, 0.7364, 0.25]], "relaxed_in": "r²SCAN", "starting_structure": "a calculated one from the Materials Project"}, "values": {"largest_r_pm_per_V": 0.0, "largest_n3r_pm_per_V": 0.0, "largest_n3r_over_the_permittivity_along_the_field_pm_per_V": 0.0}, "ground_state": {"method": "r²SCAN", "program": "dft", "energy_above_hull_meV_per_atom": 0, "magnetic_order": "none"}, "notes_on_the_results": {"notes": ["It is zero, since the crystal has an inversion centre.", "The remaining notes are on the crystal's structure and ground state.", "Learned potentials relaxed some other structures of this formula and put them higher, and DFT didn't calculate them, so one may still be lower.", "In r²SCAN, a gap as narrow as this crystal's is often half the real one, or less."]}}